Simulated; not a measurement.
{"formula": "PbTiO3", "space_group": "P4mm", "property": "lattice thermal conductivity", "of": {"temperature_K": 300}, "method": {"name": "the phonons' Boltzmann equation with three-phonon, four-phonon and isotope scattering, and wave-like tunnelling between branches, on forces from r²SCAN", "program": "The DFT code, phono3py 4.13 and FourPhonon 1.3, with our own scripts for the force constants", "known_error": "In our test of r²SCAN near 300 K on 44 crystals that are bonded in three dimensions, it lay typically 13% above single crystals' measured values and 50% above polycrystals', and one in ten was off by a factor of 2."}, "notes": ["The conductivity is a mean over directions, for the perfect lattice as it is at 0 K, whether or not that survives to this temperature.", "The force constants were fitted to the forces in 138 randomly displaced supercells, with Born charges found by perturbation theory with r²SCAN.", "The strongest bonds set the cubic forces' share, which says little of a loosely held atom.", "The carriers' medians are weighted by the heat that each mode carries, and that of the free path needn't be the product of the other two. These medians follow whichever modes still carry the heat, so more scattering can raise them.", "Branches are counted from the lowest at each wavevector.", "The phonons' mesh has 2,925 wavevectors, and a listed mode's share of the heat is that of all its equivalent wavevectors together. The modes nearest Γ also stand for the longer waves that the mesh misses, so their shares, and those of the lowest frequencies, depend on the mesh.", "Tunnelling between branches is in the conductivity, and is left out of the shares of the heat and of the medians. Tunnelling isn't calculated again for any figure in grains, with one isotope or without four-phonon scattering.", "The grains' walls are taken to scatter every phonon.", "Wavevectors q are in the reciprocal axes of the conventional cell.", "The vibrations are calculated without spin–orbit coupling, which can shift them with such heavy atoms.", "The remaining notes are on the crystal's structure and ground state.", "The gap in r²SCAN is typically 20 to 30% too narrow, by our tests."], "caution": "The crystal's structure or ground state is in some doubt; see the notes after the results.", "values": {"conductivity_W_per_m_K": 5.7, "conductivity_by_axis_W_per_m_K": {"a": 6.7, "b": 6.7, "c": 3.7}, "isotopically_pure_conductivity_W_per_m_K": 5.7, "conductivity_in_100_nm_grains_W_per_m_K": 4.1, "lattice_thermal_diffusivity_mm2_per_s": 2.3, "isochoric_heat_capacity_MJ_per_m3_K": 2.53, "heat_carriers": {"median_free_path_nm": 24, "median_speed_km_per_s": 2.9, "median_lifetime_ps": 11, "percent_of_heat_capacity_that_carries_half_the_heat": 1.3}, "frequency_below_which_heat_is_carried_cm-1": {"50%": 50, "90%": 346}, "percent_of_heat_by_frequency_cm-1": {"0 to 50": 49, "50 to 100": 17, "100 to 150": 2, "150 to 200": 9, "200 to 250": 5, "250 to 300": 3, "300 to 350": 5, "350 to 400": 3, "400 to 450": 1, "over 450": 5}, "percent_of_heat_by_branch": {"1": 26, "2": 19, "3": 22, "4": 3, "5": 5, "6": 5, "7 to 15": 21}, "modes_that_carry_the_most_heat": [{"branch": 3, "at": "q = (1/15, 0, 0)", "equivalent_wavevectors": 4, "frequency_cm-1": 29, "speed_km_per_s": 4.7, "lifetime_ps": 56, "percent_of_heat": 3.7}, {"branch": 3, "at": "q = (1/15, 0, 1/13)", "equivalent_wavevectors": 8, "frequency_cm-1": 37, "speed_km_per_s": 4.3, "lifetime_ps": 33, "percent_of_heat": 3.1}, {"branch": 2, "at": "q = (1/15, 0, 0)", "equivalent_wavevectors": 4, "frequency_cm-1": 20, "speed_km_per_s": 3.2, "lifetime_ps": 96, "percent_of_heat": 3.0}, {"branch": 1, "at": "q = (1/15, 0, 1/13)", "equivalent_wavevectors": 8, "frequency_cm-1": 8, "speed_km_per_s": 5.1, "lifetime_ps": 17, "percent_of_heat": 2.3}, {"branch": 1, "at": "q = (1/15, 0, 0)", "equivalent_wavevectors": 4, "frequency_cm-1": 17, "speed_km_per_s": 2.9, "lifetime_ps": 85, "percent_of_heat": 2.2}, {"branch": 3, "at": "q = (1/15, 1/15, 1/13)", "equivalent_wavevectors": 8, "frequency_cm-1": 49, "speed_km_per_s": 4.3, "lifetime_ps": 25, "percent_of_heat": 2.1}, {"branch": 3, "at": "q = (1/15, 1/15, 0)", "equivalent_wavevectors": 4, "frequency_cm-1": 45, "speed_km_per_s": 4.7, "lifetime_ps": 36, "percent_of_heat": 2.0}, {"branch": 2, "at": "q = (1/15, 0, 1/13)", "equivalent_wavevectors": 8, "frequency_cm-1": 25, "speed_km_per_s": 2.8, "lifetime_ps": 49, "percent_of_heat": 1.9}], "heat_capacity_weighted_anharmonic_linewidth_percent_of_frequency": 3.5, "cubic_forces_at_classical_thermal_displacements_percent_of_harmonic": 15, "four_phonon_percent_of_heat_carrying_phonons_scattering": 14, "tunnelling_percent_of_conductivity": 6}, "measured": ["Measured: thermal conductivity 2 W/(m K) (single crystal).", "Measured: thermal conductivity 5.03 W/(m K) (300 K)."], "structure": {"cell": {"a": 3.842, "c": 4.486}, "sites": [["Pb", "1a", 0, 0, 0], ["Ti", "1b", 0.5, 0.5, 0.4515], ["O", "1b", 0.5, 0.5, 0.8396], ["O", "2c", 0.5, 0, 0.3486]], "relaxed_in": "r²SCAN", "starting_structure": "a measured one from the Crystallography Open Database"}, "ground_state": {"method": "r²SCAN", "program": "dft", "energy_above_hull_meV_per_atom": 0, "magnetic_order": "none"}, "notes_on_the_results": {"notes": ["The conductivity would be 16% higher without four-phonon scattering, and 2% lower in the relaxation-time approximation.", "Our own correction for the longest sound waves, which phono3py's mesh samples poorly, gives 10% of the conductivity.", "A separate calculation of its harmonic spectrum, by frozen waves, found no imaginary mode at its own wavevectors.", "The remaining notes are on the crystal's structure and ground state.", "Its cell's c ends 8% longer than in the measured structure from which it began, which is beyond the usual error."]}, "run_times": {"this_property": ["Drawing of randomly displaced supercells: 1 s on 4 vCPUs (AMD EPYC).", "r²SCAN single point, 142 runs: from 10 s (20 atoms, 2×2×2 k-mesh) to 48 s (30 atoms, 18 k-points) on 4 vCPUs (Intel Xeon), summing to 56 min.", "r²SCAN DFPT permittivity and Born charges with their ground state (5 atoms, 150 k-points, 600-point k-mesh for the field's response in a reduced basis): 32 s on 4 vCPUs (AMD EPYC).", "phono3py and FourPhonon, phonon Boltzmann transport with three-phonon scattering and randomly sampled four-phonon processes, after a fit of force constants to given forces (5 atoms, 2,925 three-phonon q-points): 2.9 min on 16 vCPUs (AMD EPYC).", "Together these used 4.5 vCPU-hours."]}}